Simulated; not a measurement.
{"formula": "RhSiTe3", "space_group": "R-3", "property": "lattice thermal conductivity", "of": {"temperature_K": 600}, "method": {"name": "the phonons' Boltzmann equation with three-phonon, four-phonon and isotope scattering, and wave-like tunnelling between branches, on forces from r²SCAN+rVV10", "program": "The DFT code, phono3py 4.13 and FourPhonon 1.3, with our own scripts for the force constants", "known_error": "In our test of r²SCAN+rVV10 near 300 K on 14 crystals of layers or chains, and none of molecules, it was typically a factor of 1.4 from the measured value, and mostly too high."}, "notes": ["The crystal is taken as perfectly ordered, and any mixing of its elements on one kind of site, as in a solid solution, would usually lower the conductivity, and greatly if their masses differ widely.", "The conductivity is a mean over directions, for the perfect lattice as it is at 0 K, whether or not that survives to this temperature.", "The force constants were fitted to the forces in 142 randomly displaced supercells, with Born charges found by perturbation theory with r²SCAN.", "Across weak bonds the value is the least sure: in three layered crystals, other random supercells moved it by 11 to 24%, and the ratio of the best direction to the worst by up to 37%.", "The strongest bonds set the cubic forces' share, which says little of a loosely held atom.", "The carriers' medians are weighted by the heat that each mode carries, and that of the free path needn't be the product of the other two. These medians follow whichever modes still carry the heat, so more scattering can raise them.", "The carriers' speed along a direction is only its part that way, and the figures that name no direction are of the mean.", "Branches are counted from the lowest at each wavevector.", "The phonons' mesh has 1,089 wavevectors, and a listed mode's share of the heat is that of all its equivalent wavevectors together. The modes nearest Γ also stand for the longer waves that the mesh misses, so their shares, and those of the lowest frequencies, depend on the mesh.", "Tunnelling between branches is in the conductivity, and is left out of the shares of the heat and of the medians.", "The grains' walls are taken to scatter every phonon. The values by axis within one grain include tunnelling.", "Wavevectors q are in the reciprocal axes of the conventional cell.", "The values leave out spin–orbit coupling.", "The remaining notes are on the crystal's structure and ground state.", "Without spin–orbit coupling, a narrow gap in r²SCAN+rVV10 of a compound of Sb, Te, Hg or Tl can be too wide as well as too narrow.", "With spin–orbit coupling a gap in r²SCAN+rVV10 is usually too narrow, so it needn't be nearer the real one than the gap without."], "values": {"conductivity_W_per_m_K": 7.3, "conductivity_by_axis_W_per_m_K": {"a": 11, "b": 11, "c": 0.81}, "isotopically_pure_conductivity_W_per_m_K": 7.4, "conductivity_in_100_nm_grains_W_per_m_K": 4.0, "conductivity_by_axis_within_one_100_nm_grain_W_per_m_K": {"a": 5.8, "b": 5.8, "c": 0.44}, "frequency_below_which_heat_is_carried_in_100_nm_grains_cm-1": {"50%": 48, "90%": 90}, "percent_of_heat_by_the_lowest_three_branches_in_100_nm_grains": 74, "lattice_thermal_diffusivity_mm2_per_s": 4.7, "isochoric_heat_capacity_MJ_per_m3_K": 1.54, "heat_carriers": {"median_free_path_nm": 71, "median_speed_km_per_s": 2.4, "median_lifetime_ps": 27, "percent_of_heat_capacity_that_carries_half_the_heat": 1.6}, "heat_carriers_along_the_best_direction": {"median_speed_km_per_s": 2.1, "median_lifetime_ps": 26, "percent_of_heat_capacity_that_carries_half_the_heat": 0.99}, "heat_carriers_along_the_worst_direction": {"median_speed_km_per_s": 1.1, "median_lifetime_ps": 56, "percent_of_heat_capacity_that_carries_half_the_heat": 0.12}, "frequency_below_which_heat_is_carried_cm-1": {"50%": 41, "90%": 79}, "percent_of_heat_by_frequency_cm-1": {"0 to 20": 9, "20 to 30": 25, "30 to 40": 15, "40 to 50": 18, "50 to 60": 11, "60 to 70": 5, "70 to 80": 7, "80 to 90": 4, "90 to 100": 3, "over 100": 3}, "percent_of_heat_by_branch": {"1": 17, "2": 29, "3": 37, "4": 6, "5": 1, "6": 3, "7 to 30": 7}, "modes_that_carry_the_most_heat": [{"branch": 3, "at": "q = (1/11, 0, 0)", "equivalent_wavevectors": 6, "frequency_cm-1": 23, "speed_km_per_s": 4.3, "lifetime_ps": 140, "percent_of_heat": 5.7}, {"branch": 3, "at": "q = (1/11, 0, 1/3)", "equivalent_wavevectors": 6, "frequency_cm-1": 24, "speed_km_per_s": 4.0, "lifetime_ps": 88, "percent_of_heat": 3.1}, {"branch": 3, "at": "q = (0, 1/11, 1/3)", "equivalent_wavevectors": 6, "frequency_cm-1": 24, "speed_km_per_s": 4.0, "lifetime_ps": 78, "percent_of_heat": 2.7}, {"branch": 3, "at": "q = (1/11, 1/11, 0)", "equivalent_wavevectors": 6, "frequency_cm-1": 39, "speed_km_per_s": 4.2, "lifetime_ps": 67, "percent_of_heat": 2.1}, {"branch": 3, "at": "q = (2/11, −1/11, 1/3)", "equivalent_wavevectors": 6, "frequency_cm-1": 38, "speed_km_per_s": 4.0, "lifetime_ps": 70, "percent_of_heat": 1.9}, {"branch": 2, "at": "q = (1/11, 0, 0)", "equivalent_wavevectors": 6, "frequency_cm-1": 14, "speed_km_per_s": 2.7, "lifetime_ps": 110, "percent_of_heat": 1.8}, {"branch": 3, "at": "q = (1/11, 1/11, 1/3)", "equivalent_wavevectors": 6, "frequency_cm-1": 41, "speed_km_per_s": 4.0, "lifetime_ps": 46, "percent_of_heat": 1.3}, {"branch": 2, "at": "q = (0, 1/11, 1/3)", "equivalent_wavevectors": 6, "frequency_cm-1": 15, "speed_km_per_s": 2.6, "lifetime_ps": 76, "percent_of_heat": 1.1}], "heat_capacity_weighted_anharmonic_linewidth_percent_of_frequency": 1.7, "that_linewidth_without_four_phonon_scattering_percent": 0.7, "cubic_forces_at_classical_thermal_displacements_percent_of_harmonic": 22, "four_phonon_percent_of_heat_carrying_phonons_scattering": 7, "tunnelling_percent_of_conductivity": 1}, "structure": {"cell": {"a": 6.754, "c": 20.093}, "sites": [["Rh", "6c", 0, 0, 0.1654], ["Si", "6c", 0, 0, 0.4435], ["Te", "18f", 0.0039, 0.3718, 0.4196]], "relaxed_in": "r²SCAN+rVV10", "starting_structure": "a calculated one from the Alexandria database"}, "ground_state": {"method": "r²SCAN+rVV10", "program": "dft", "energy_above_hull_meV_per_atom": 31, "magnetic_order": "none"}, "notes_on_the_results": {"notes": ["The conductivity would be 9% higher without four-phonon scattering, and 10% lower in the relaxation-time approximation.", "Our own correction for the longest sound waves, which phono3py's mesh samples poorly, gives 8% of the conductivity.", "By the fitted force constants, the lowest optical mode at Γ is 87 cm⁻¹, with 73% of its kinetic energy on Te and 27% on Rh; and the lowest mode of the waves that double the cell, at q = (0, 0, 3/2), is 19 cm⁻¹, moving the atoms mostly perpendicular to c, with 74% of its kinetic energy on Te and 21% on Rh. Under 40 cm⁻¹ the fit can be off by tens of cm⁻¹, and can hide a weak instability. A mode can be low because its atoms are heavy, so these shares needn't show which atom is held most loosely.", "A separate calculation of its harmonic spectrum, by frozen waves, found no imaginary mode at its own wavevectors."]}, "run_times": {"this_property": ["Drawing of randomly displaced supercells: 1 s on 4 vCPUs (AMD EPYC).", "r²SCAN+rVV10 single point, 146 runs: from 7 s (40 atoms, 9 k-points) to 49 s (40 atoms, 12 k-points) on 16 vCPUs, summing to 47 min.", "r²SCAN DFPT permittivity and Born charges with their ground state (10 atoms, 98 k-points, further k-points of its own for the field's response): 52 s on 16 vCPUs (Intel Xeon).", "phono3py and FourPhonon, phonon Boltzmann transport with three-phonon scattering and randomly sampled four-phonon processes, after a fit of force constants to given forces (10 atoms, 1,089 three-phonon q-points): 3.8 min on 16 vCPUs (AMD EPYC).", "Together these used 14 vCPU-hours."]}}